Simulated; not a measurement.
{"formula": "Ti2Rh3Sn2", "space_group": "R3m", "property": "relaxed structure and formation energy", "method": {"name": "r²SCAN", "program": "dft", "known_error": "On alloys and other crystals with few anions or none in our tests, it missed measured formation enthalpies by 0.05 eV per atom and volumes by 1.5% on average. Its competing phases and elements may have used any of our builds. Put on one zero, their energies agreed within 0.13 meV per atom in nine of ten, but about one magnetic run in fifty ended in another state."}, "notes": ["A learned potential took the relaxation's first steps, and DFT finished it. No distortion of lower symmetry was looked for, except any that an order of spins or orbitals brings, so the crystal may be unstable against one.", "The values with spin–orbit coupling rest on a further run, with no atom moved and the spins started along c. All the others leave it out.", "The hull is built from a list of measured and predicted phases of these elements, in the same method. Most of those were relaxed by a learned potential and then loosely by DFT, which in a few left the potential's cell as it was.", "In our tests the cohesive energies of 22 transition metals missed by 0.4 eV per atom on average, and a compound carries its elements' errors in proportion.", "The states at the Fermi level are averaged over about 0.1 eV.", "A label such as Ti1 counts that element's sites, in the structure's order.", "The formation energy is relative to ω-Ti (lower in r²SCAN than its usual form), fcc Rh and grey Sn.", "Our list of phases has no other structure of this formula, so none was compared.", "r²SCAN puts grey tin, the reference for Sn, about 0.1 eV per atom too far below white tin, the metal (against the real difference in Mehl et al., arXiv:2010.07168). So a metal's formation energy can be about 0.1 eV too high for each Sn atom, as our fit to measured intermetallics also finds, with a wide scatter. That changes its energy above the hull only where elemental Sn is a competing phase.", "The magnetic orders were compared without spin–orbit coupling, which is strong on Rh, and can change which is lowest."], "caution": "Some of these results are doubtful; see the notes after them.", "structure": {"cell": {"a": 4.397, "c": 21.418}, "sites": [["Ti", "3a", 0, 0, 0], ["Ti", "3a", 0, 0, 0.4928], ["Rh", "3a", 0, 0, 0.1237], ["Rh", "3a", 0, 0, 0.6192], ["Rh", "3a", 0, 0, 0.8712], ["Sn", "3a", 0, 0, 0.2524], ["Sn", "3a", 0, 0, 0.7425]], "relaxed_in": "r²SCAN", "before_relaxation": {"source": "a guess, made by putting other elements into another crystal's structure, and relaxing or resizing it with learned potentials", "space_group": "R3m", "cell": {"a": 4.405, "c": 21.275}, "sites": [["Ti", "3a", 0, 0, 0], ["Ti", "3a", 0, 0, 0.4911], ["Rh", "3a", 0, 0, 0.124], ["Rh", "3a", 0, 0, 0.6169], ["Rh", "3a", 0, 0, 0.8715], ["Sn", "3a", 0, 0, 0.2535], ["Sn", "3a", 0, 0, 0.7415]]}}, "values": {"formation_energy_eV_per_atom": -0.754, "energy_above_hull_meV_per_atom": 0, "cohesive_energy_eV_per_atom": 5.36, "band_gap_eV": 0.0, "states_at_fermi_level_per_eV_per_atom": 0.76, "unenhanced_sommerfeld_coefficient_mJ_per_K2_per_mol_of_atoms": 1.8, "density_g_per_cm3": 8.92, "volume_Å3_per_atom": 17.07, "magnetic_order": "ferromagnetic", "kind_of_order_is_decided_in_this_method": true, "net_moment_μB_per_formula_unit": 1.0, "formation_energy_with_spin_orbit_eV_per_atom": -0.751, "band_gap_with_spin_orbit_eV": 0.0, "states_at_fermi_level_with_spin_orbit_per_eV_per_atom": 0.76, "dimensions_of_bonding": 3, "is_polar": true, "nearest_neighbours_Å": {"Rh–Sn": 2.64, "Ti–Rh": 2.65}, "neighbours": {"Ti1": "5 Rh (1 at 2.65, 3 at 2.73 and 1 at 2.76 Å) and 6 Sn (3 at 3.01 and 3 at 3.07 Å)", "Ti2": "7 Rh (3 at 2.65, 1 at 2.71 and 3 at 2.72 Å) and 6 Sn (3 at 3.11 and 3 at 3.23 Å)", "Rh1": "4 Ti at 2.65 Å, 4 Sn (3 at 2.74 and 1 at 2.76 Å) and 3 Rh at 3.07 Å", "Rh2": "4 Sn at 2.64 Å, 4 Ti (1 at 2.71 and 3 at 2.73 Å) and 3 Rh at 3.08 Å", "Rh3": "4 Ti (3 at 2.72 and 1 at 2.76 Å), 4 Sn (3 at 2.74 and 1 at 2.76 Å) and 6 Rh (3 at 3.07 and 3 at 3.08 Å)", "Sn1": "7 Rh (3 at 2.64, 3 at 2.74 and 1 at 2.76 Å) and 6 Ti (3 at 3.07 and 3 at 3.23 Å)", "Sn2": "5 Rh (1 at 2.64, 3 at 2.74 and 1 at 2.76 Å) and 6 Ti (3 at 3.01 and 3 at 3.11 Å)"}, "lowest_mixture_of_other_formulas": [{"formula": "Rh2TiSn", "space_group": "I4/mmm", "share_of_atoms": 0.527, "formation_energy_eV_per_atom": -0.783, "structure_is_from": "OQMD"}, {"formula": "Ti7Rh7Sn6", "space_group": "Cm", "share_of_atoms": 0.44, "formation_energy_eV_per_atom": -0.736, "structure_is_from": "our own calculations"}, {"formula": "RhSn2", "space_group": "Fm-3m", "share_of_atoms": 0.033, "formation_energy_eV_per_atom": -0.407, "structure_is_by_analogy": true}], "energy_above_that_mixture_meV_per_atom": -4}, "notes_on_the_results": {"notes": ["The relaxed crystal is itself among the listed phases, one built by analogy with a form of Ti₂Co₃Sn₂.", "DFT often gives a metal weak moments that the real one lacks, so this one's may not be real."]}, "run_times": {"relaxation_and_ground_state": ["The learned potential PET-MAD, first guess at the structure, which DFT may not use (7 atoms): 12 s on 4 vCPUs (Intel Xeon).", "r²SCAN single point, 5 runs (7 atoms): from 11 s (108 k-points, spin-polarised) to 44 s (864 k-points, spin-polarised) on 4 vCPUs (AMD EPYC), summing to 1.7 min.", "r²SCAN single point, 7 runs (spin-polarised): from 12 s (14 atoms, 196 k-points, light settings) to 2.9 min (28 atoms, 400 k-points, light settings) on 16 vCPUs (AMD EPYC), summing to 5.2 min.", "r²SCAN relaxation, 2 runs (spin-polarised): 16 s (7 atoms, 392 k-points, 5 steps) and 25 s (14 atoms, 432 k-points, 4 steps) on 16 vCPUs (AMD EPYC).", "r²SCAN single point, 2 runs (14 atoms, 196 k-points, spin-polarised, light settings): 40 to 46 s each on 16 vCPUs (AMD EPYC).", "r²SCAN single point with band energies, 2 runs (7 atoms, 864 k-points, spin-polarised): 18 s (bands at 25 k-points) and 26 s (bands at 180 k-points) on 16 vCPUs (AMD EPYC).", "r²SCAN single point with density of states (7 atoms, 196 k-points, 1,568-point k-mesh for the density of states, spin-polarised): 14 s on 16 vCPUs (AMD EPYC).", "r²SCAN+SOC single point with density of states (7 atoms, 196 k-points, 1,568-point k-mesh for the density of states): 43 s on 16 vCPUs (AMD EPYC).", "Together these used 2.5 vCPU-hours."]}}